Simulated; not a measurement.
{"formula": "Pb2UO2(TeO3)3", "space_group": "P2_1/c", "property": "refractive index and optical absorption", "method": {"name": "r²SCAN by independent particles, moved to HSE06's gap, without excitons, local fields, phonons or spin–orbit coupling", "program": "dft", "known_error": "In our tests on 54 crystals with direct gaps over 1.2 eV, it missed the refractive index measured below the gap by 3% on average, while Abbe numbers were about a quarter too high, and absorption near the edge was often only half the measured."}, "notes": ["The onsets share the error of HSE06's gap.", "Coordinates of k are in the reciprocal axes of the conventional cell.", "The remaining notes are on the crystal's structure and ground state.", "Where empty 5f levels set the gap, that in r²SCAN can be far narrower than a hybrid functional's, and we haven't tested it against measurement.", "With spin–orbit coupling a gap in r²SCAN is usually too narrow, so it needn't be nearer the real one than the gap without."], "caution": "Some of these results are doubtful; see the notes after them.", "structure": {"cell": {"a": 7.05, "b": 13.52, "c": 13.414, "beta": 120.1}, "sites": [["Pb", "4e", 0.1537, 0.0556, 0.4331], ["Pb", "4e", 0.1967, 0.0068, 0.9387], ["U", "4e", 0.1332, 0.2191, 0.7423], ["Te", "4e", 0.1682, 0.7419, 0.5733], ["Te", "4e", 0.4821, 0.5179, 0.7588], ["Te", "4e", 0.4803, 0.7371, 0.4128], ["O", "4e", 0.0098, 0.0972, 0.7296], ["O", "4e", 0.058, 0.7224, 0.1748], ["O", "4e", 0.079, 0.6079, 0.5522], ["O", "4e", 0.0846, 0.1987, 0.5498], ["O", "4e", 0.2072, 0.7117, 0.4067], ["O", "4e", 0.2572, 0.1591, 0.2606], ["O", "4e", 0.2495, 0.5245, 0.1156], ["O", "4e", 0.3506, 0.1769, 0.9402], ["O", "4e", 0.4378, 0.1482, 0.7552], ["O", "4e", 0.4992, 0.6309, 0.9573], ["O", "4e", 0.5011, 0.0341, 0.1333]], "relaxed_in": "r²SCAN", "starting_structure": "a measured one from the Crystallography Open Database"}, "values": {"refractive_index_at_long_wavelengths": 2.11, "electronic_permittivity": 4.47, "refractive_index_at_589_nm": 2.18, "refractive_index_at_589_nm_by_polarisation": {"at 8° from a": 2.15, "nearly perpendicular to the ab plane": 2.19, "along b": 2.2}, "birefringence_at_long_wavelengths": 0.06, "birefringence_at_589_nm": 0.05, "abbe_number": 22, "onset_of_direct_absorption_at_1_per_μm_eV": 3.48, "onset_above_band_gap_eV": 0.06, "onset_of_direct_absorption_at_10_per_μm_eV": 3.88, "direct_absorption_at_589_nm_per_μm": 0, "efficiency_of_an_ideal_solar_cell_0.5_μm_thick_by_direct_absorption_percent": 1.3}, "ground_state": {"method": "r²SCAN", "program": "dft", "energy_above_hull_meV_per_atom": 0, "magnetic_order": "none"}, "notes_on_the_results": {"notes": ["Every transition is moved up by 1.39 eV, which makes the least direct gap 3.43 eV, as in HSE06. That is also its band gap.", "The transition across r²SCAN's least direct gap, at a point near k = (0.06, 0, −0.33), is forbidden or nearly so: its Kane energy 2|p|²/m is under 0.01 eV. The first transition at that point whose mean Kane energy is 1 eV or more lies 1.91 eV higher.", "The polarisations' onsets lie close together: their spread, from where one reaches 1 per μm to where all do, is 0.05 eV.", "Up to 10 eV, the mean ε₂, smoothed by 0.1 eV, has peaks of 1.6 at 4.0 eV and 6.0 at 7.6 eV.", "With an empty 5f shell, the real absorption can begin far under HSE06's gap. UO₃'s begins about 1 eV under it (Wei et al., Chem. Sci. 16, 6744, 2025), and uranyl salts absorb from 2.5 eV (Skrodzki et al., Sci. Rep. 8, 11629, 2018), though our HSE06 gives UO₂F₂ a gap of 5.0 eV. If p, d or f levels of Pb, uranium and Te form a band edge, spin–orbit coupling mixes them, which can brighten a weak or forbidden transition, though not one that parity forbids. r²SCAN misplaces the f levels of uranium, so the transitions from or to them are unreliable.", "Spin–orbit coupling, which is left out, narrows the band gap by 0.20 eV, and may move the onsets by as much.", "A uranyl group also absorbs light from about 2.5 eV (Skrodzki et al., 2018, Sci. Rep. 8, 11629), by an excitation within the group, which a band gap leaves out.", "The remaining notes are on the crystal's structure and ground state.", "The ground state's band edges weren't searched for again with spin–orbit coupling, so its gap with that may be too wide."]}, "run_times": {"this_property": ["HSE06 single point with band energies (68 atoms, 6 k-points, bands at 8 k-points): 22 min on 32 vCPUs (Intel Xeon).", "r²SCAN single point with independent-particle optics (68 atoms, 20 k-points, 584 bands, k·p interpolation between the k-points): 85 s on 16 vCPUs (AMD EPYC).", "r²SCAN single point with independent-particle optics (68 atoms, 20 k-points, 1 k-point for the optics, 148 empty bands): 65 s on 16 vCPUs (AMD EPYC).", "Together these used 12 vCPU-hours."]}}